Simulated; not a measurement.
{"formula": "Sn4GeTe4Se", "space_group": "R3m", "property": "Raman spectrum", "method": {"name": "harmonic modes at Γ, from force constants by displacements in r²SCAN+rVV10, and Born charges and Raman tensors by perturbation theory in r²SCAN, with Placzek's formula for a powder's areas at 532 nm and 300 K, off resonance", "program": "The DFT code, with our own scripts for the modes, their symmetries and their areas", "known_error": "In our tests on 40 insulators, half of 110 measured Raman lines were met within 1.4%, and nine in ten within 7%."}, "notes": ["Strongest means of largest area. Widths aren't calculated, and a narrow line may stand taller.", "Only a few kinds of bond are examined in naming a mode's motion, so it may also stretch others.", "Polar modes are given at their transverse frequencies, with only the Raman area that is scattered within about 15 cm⁻¹ of those. Their longitudinal and oblique waves scatter at other frequencies, and are left out of the lines, the total and the shares.", "Stability away from Γ wasn't calculated.", "The values leave out spin–orbit coupling.", "The remaining notes are on the crystal's structure and ground state.", "The ground state's two gaps alone don't show whether spin–orbit coupling has inverted the bands.", "With spin–orbit coupling a gap in r²SCAN+rVV10 is usually too narrow, unless the bands are inverted, so it needn't be nearer the real one than the gap without."], "caution": "Some of these results are doubtful; see the notes after them.", "structure": {"cell": {"a": 4.357, "c": 54.724}, "sites": [["Sn", "3a", 0, 0, 0], ["Sn", "3a", 0, 0, 0.1933], ["Sn", "3a", 0, 0, 0.4033], ["Sn", "3a", 0, 0, 0.5966], ["Ge", "3a", 0, 0, 0.8021], ["Te", "3a", 0, 0, 0.1089], ["Te", "3a", 0, 0, 0.3023], ["Te", "3a", 0, 0, 0.7056], ["Te", "3a", 0, 0, 0.899], ["Se", "3a", 0, 0, 0.501]], "relaxed_in": "r²SCAN+rVV10", "starting_structure": "a calculated one from the Materials Project"}, "values": {"lines_allowed_by_symmetry": 18, "strongest_line_cm-1": null, "strongest_line_percent_of_area": null, "strongest_line_efficiency_1e-9_per_cm_per_sr": null, "total_efficiency_1e-9_per_cm_per_sr": null, "lines": [{"frequency_cm-1": 26, "symmetry": "E", "area_percent_of_strongest": null, "kinetic_energy_and_motion": "Ge 41%, Te 30%, Sn 22%"}, {"frequency_cm-1": 38, "symmetry": "E", "area_percent_of_strongest": null, "kinetic_energy_and_motion": "Sn 65%, Te 24%"}, {"frequency_cm-1": 51, "symmetry": "A1", "area_percent_of_strongest": null, "kinetic_energy_and_motion": "Te 53%, Sn 42%"}, {"frequency_cm-1": 51, "symmetry": "E", "area_percent_of_strongest": null, "kinetic_energy_and_motion": "Sn 45%, Te 30%, Se 18%"}, {"frequency_cm-1": 53, "symmetry": "A1", "area_percent_of_strongest": null, "kinetic_energy_and_motion": "Te 42%, Sn 34%"}, {"frequency_cm-1": 62, "symmetry": "E", "area_percent_of_strongest": null, "kinetic_energy_and_motion": "Sn 73%, Te 22%"}, {"frequency_cm-1": 63, "symmetry": "E", "area_percent_of_strongest": null, "kinetic_energy_and_motion": "Sn 51%, Te 38%"}, {"frequency_cm-1": 87, "symmetry": "A1", "area_percent_of_strongest": null, "kinetic_energy_and_motion": "Te 65%, Sn 30%"}, {"frequency_cm-1": 90, "symmetry": "A1", "area_percent_of_strongest": null, "kinetic_energy_and_motion": "Te 45%, Sn 42%"}, {"frequency_cm-1": 95, "symmetry": "A1", "area_percent_of_strongest": null, "kinetic_energy_and_motion": "Sn 38%, Te 33%, Se 23%"}, {"frequency_cm-1": 101, "symmetry": "E", "area_percent_of_strongest": null, "kinetic_energy_and_motion": "Te 53%, Sn 29%"}, {"frequency_cm-1": 102, "symmetry": "E", "area_percent_of_strongest": null, "kinetic_energy_and_motion": "Te 59%, Sn 35%"}, {"frequency_cm-1": 114, "symmetry": "E", "area_percent_of_strongest": null, "kinetic_energy_and_motion": "Te 66%, Sn 28%"}, {"frequency_cm-1": 127, "symmetry": "E", "area_percent_of_strongest": null, "kinetic_energy_and_motion": "Se 38%, Te 34%, Ge 17%"}, {"frequency_cm-1": 145, "symmetry": "A1", "area_percent_of_strongest": null, "kinetic_energy_and_motion": "Sn 57%, Te 43%"}, {"frequency_cm-1": 145, "symmetry": "A1", "area_percent_of_strongest": null, "kinetic_energy_and_motion": "Sn 64%, Te 36%"}, {"frequency_cm-1": 152, "symmetry": "A1", "area_percent_of_strongest": null, "kinetic_energy_and_motion": "Se 48%, Sn 43%; stretches Sn–Se"}, {"frequency_cm-1": 157, "symmetry": "A1", "area_percent_of_strongest": null, "kinetic_energy_and_motion": "Ge 63%, Te 29%; stretches Ge–Te"}], "optical_modes_by_where_symmetry_allows_them": {"Raman and infrared": "9A1 + 9E"}, "mean_electronic_permittivity": 40.42}, "ground_state": {"method": "r²SCAN+rVV10", "program": "dft", "energy_above_hull_meV_per_atom": 28, "magnetic_order": "none"}, "notes_on_the_results": {"notes": ["In r²SCAN+rVV10 the crystal has almost no gap, so any laser would be in resonance.", "In r²SCAN+rVV10 the least direct gap is only 0.34 eV, under our limit of 0.7 eV, below which a response of third order depends strongly on the gap, and may not be converged. So the lines' areas are unsettled, and nothing that rests on them counts as a value.", "Its lines under 50 cm⁻¹ aren't counted among the strongest, in the shares or in the efficiencies. They lie close to the laser's own line, and their areas go nearly as the inverse square of an unsure frequency. As calculated, and in percent of the strongest line above 50 cm⁻¹, those areas are 142 at 26 and 3 at 38 cm⁻¹.", "By the unsettled areas, the line of largest area above 50 cm⁻¹, at 51 cm⁻¹ and of symmetry E, has an efficiency of 4057166 × 10⁻⁹ per cm and steradian, and 53% of the area of all the transverse lines above 50 cm⁻¹. Together, they have 7605082 × 10⁻⁹ per cm and steradian.", "For the three strongest lines above 50 cm⁻¹ by the unsettled areas, the sites with at least 15% of the kinetic energy are: Sn4 (24%), Sn1 (19%), Se (18%) and Te3 (17%) in the E line at 51 cm⁻¹; Te4 (19%), Sn1 (17%) and Te3 (17%) in the A1 line at 90 cm⁻¹; Sn3 (31%) and Te1 (23%) in the E line at 63 cm⁻¹. An element's sites are numbered in the structure's order.", "With a least direct gap of only 0.34 eV in r²SCAN+rVV10, the Raman strengths are rough, and in our test a gap of 1.2 eV gave ZnO the wrong strongest line. They grow fast as a gap narrows, so any error in the gap shows in them, and a laser of 2.33 eV that is near the real gap, or above it, gives other strengths, by resonance.", "The remaining notes are on the crystal's structure and ground state.", "In r²SCAN+rVV10, a gap as narrow as this crystal's is often half the real one, or less."]}, "run_times": {"this_property": ["r²SCAN+rVV10 finite-difference Γ-point phonons with their ground state, 2 runs (10 atoms): 66 s (169 k-points) and 6.5 min (675 k-points) on 16 vCPUs (AMD EPYC).", "r²SCAN DFPT permittivity and Born charges with their ground state (10 atoms, 169 k-points, 675-point k-mesh for the density and further k-points of its own for the field's response): 14 s on one H100 GPU.", "r²SCAN DFPT Raman tensors and χ⁽²⁾ with their ground state (10 atoms, 49 k-points, 392-point k-mesh for the density and further k-points of its own for the field's response): 79 min on 16 vCPUs (Intel Xeon).", "Together these used 23 vCPU-hours and 14 s of an H100."]}}